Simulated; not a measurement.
{"formula": "Ti2In5", "space_group": "P4/mbm", "property": "relaxed structure and formation energy", "method": {"name": "r²SCAN", "program": "dft", "known_error": "On alloys and other crystals with few anions or none in our tests, it missed measured formation enthalpies by 0.05 eV per atom and volumes by 1.5% on average."}, "notes": ["A learned potential took the relaxation's first steps, and DFT finished it. No distortion of lower symmetry was looked for, except any that an order of spins or orbitals brings, so the crystal may be unstable against one.", "The hull is built from a list of measured and predicted phases of these elements, in the same method. Most of those were relaxed by a learned potential and then loosely by DFT, which in a few left the potential's cell as it was.", "In our tests the cohesive energies of 22 transition metals missed by 0.4 eV per atom on average, and a compound carries its elements' errors in proportion.", "The states at the Fermi level are averaged over about 0.1 eV.", "A label such as In1 counts that element's sites, in the structure's order.", "The formation energy is relative to ω-Ti (lower in r²SCAN than its usual form) and tetragonal In.", "Our list of phases has no other structure of this formula, so none was compared.", "r²SCAN can give a metal moments that are too large, or that the real one lacks, and can choose the wrong order."], "values": {"formation_energy_eV_per_atom": -0.251, "energy_above_hull_meV_per_atom": 0, "cohesive_energy_eV_per_atom": 3.3, "band_gap_eV": 0.0, "states_at_fermi_level_per_eV_per_atom": 0.37, "unenhanced_sommerfeld_coefficient_mJ_per_K2_per_mol_of_atoms": 0.87, "density_g_per_cm3": 7.37, "volume_Å3_per_atom": 21.57, "magnetic_order": "antiferromagnetic", "kind_of_order_is_decided_in_this_method": true, "net_moment_μB_per_formula_unit": 0.0, "dimensions_of_bonding": 3, "is_polar": false, "nearest_neighbours_Å": {"Ti–In": 2.96}, "neighbours": {"Ti": "10 In (2 at 2.96, 4 at 2.99 and 4 at 3.08 Å) and 2 Ti at 3.00 Å", "In1": "4 Ti at 2.96 Å and 6 In (2 at 3.00 and 4 at 3.01 Å)", "In2": "4 Ti (2 at 2.99 and 2 at 3.08 Å) and 6 In at 3.00 to 3.25 Å"}, "lowest_mixture_of_other_formulas": [{"formula": "TiIn", "space_group": "P4/mmm", "share_of_atoms": 0.571, "formation_energy_eV_per_atom": -0.263, "structure_is_from": "the Materials Project"}, {"formula": "In", "share_of_atoms": 0.429}], "energy_above_that_mixture_meV_per_atom": -101}, "measured": ["Measured at an unlisted temperature: a = 10.004 Å and c = 2.998 Å (Poettgen, Zeitschrift für Naturforschung B 50, 1505, 1995; COD 7222709). The relaxed volume is 0.6% larger. In the measured cell, the relaxed fractional coordinates put every atom within 0.01 Å of its measured place.", "Measured: band gap 0 eV (metallic, no gap)."], "structure": {"cell": {"a": 10.026, "c": 3.004}, "sites": [["Ti", "4g", 0.1798, 0.6798, 0], ["In", "2c", 0, 0.5, 0.5], ["In", "8j", 0.064, 0.207, 0.5]], "relaxed_in": "r²SCAN", "before_relaxation": {"source": "a measured one from the Crystallography Open Database", "space_group": "P4/mbm", "cell": {"a": 10.004, "c": 2.998}, "sites": [["Ti", "4g", 0.1792, 0.6792, 0], ["In", "2c", 0, 0.5, 0.5], ["In", "8j", 0.0634, 0.2067, 0.5]]}}, "notes_on_the_results": {"notes": ["The relaxed crystal is itself among the listed phases, one from the Materials Project, and the Materials Project or the COD lists a sample in its space group."]}, "run_times": {"relaxation_and_ground_state": ["r²SCAN single point, 5 runs (14 atoms): from 18 s (144 k-points, light settings) to 78 s (162 k-points, spin-polarised, light settings) on 4 vCPUs (Intel Xeon), summing to 4.8 min.", "r²SCAN single point, 13 runs (spin-polarised): from 26 s (14 atoms, 144 k-points, light settings) to 2.8 min (28 atoms, 81 k-points, light settings) on 16 vCPUs, summing to 17 min.", "r²SCAN relaxation (14 atoms, 126 k-points, spin-polarised, 4 steps): 81 s on 16 vCPUs (Intel Xeon).", "r²SCAN single point with band energies (14 atoms, 288 k-points, bands at 157 k-points, spin-polarised): 2.9 min on 16 vCPUs (AMD EPYC).", "Together these used 6.1 vCPU-hours."]}}